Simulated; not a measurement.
{"formula": "CsLiPtBr6", "space_group": "P312", "property": "band gap", "method": {"name": "HSE06, without phonons or spin–orbit coupling, but for the values that name the coupling", "program": "dft", "known_error": "In our tests on nine compounds of Pd, Pt or Ir without moments, none an oxide, fluoride or chloride, HSE06 missed the measured gap by 0.3 eV on average, either way."}, "notes": ["HSE06's band edges were sought on its k-mesh, at points where the ground state's bands lie at or near their edges, and where its own levels pointed to a narrower gap. So a place that symmetry doesn't fix is usually taken from those bands, and is only rough.", "The change that spin–orbit coupling makes to the gap is from HSE06 made self-consistent with it.", "Coordinates of k are in the reciprocal axes of the conventional cell."], "structure": {"cell": {"a": 6.644, "c": 8.14}, "sites": [["Cs", "1a", 0, 0, 0], ["Li", "1d", "1/3", "2/3", 0.5], ["Pt", "1f", "2/3", "1/3", 0.5], ["Br", "6l", 0.37, 0.0215, 0.6768]], "relaxed_in": "r²SCAN+rVV10", "starting_structure": "a calculated one from the Alexandria database"}, "values": {"band_gap_eV": 2.84, "gap_type": "direct", "valence_top_at": "near k = (0.67, −0.33, 0.07)", "conduction_bottom_at": "near k = (0.67, −0.33, 0.07)", "least_direct_gap_eV": 2.84, "band_gap_with_spin_orbit_eV": 2.69, "gap_type_with_spin_orbit": "indirect", "least_direct_gap_with_spin_orbit_eV": 2.73}, "ground_state": {"method": "r²SCAN+rVV10", "program": "dft", "energy_above_hull_meV_per_atom": 90, "band_gap_eV": 1.98, "band_gap_with_spin_orbit_eV": 1.84, "magnetic_order": "none"}, "notes_on_the_results": {"notes": ["The valence bands are as high at Γ, to within 0.01 eV.", "The conduction bands are as low at a point near k = (0.39, −0.18, 0.38), to within 0.01 eV."]}, "run_times": {"this_property": ["HSE06 single point with band energies, 2 runs (9 atoms): 28 s (18 k-points, bands at 2 k-points) and 39 s (48 k-points, bands at 5 k-points) on 16 vCPUs (Intel Xeon).", "HSE06+SOC single point with band energies (9 atoms, 18 k-points, bands at 2 k-points): 4.6 min on 16 vCPUs (Intel Xeon).", "Together these used 91 vCPU-minutes."]}}